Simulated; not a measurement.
{"formula": "C14H19N", "space_group": "P-1", "property": "band gap", "method": {"name": "HSE06, without phonons or spin–orbit coupling, but for the values that name the coupling", "program": "dft", "known_error": "In our tests on crystals of molecules or rare-gas atoms, HSE06's gap was 2 to 4.6 eV narrower than our G₀W₀'s and 3.8 narrower than one measured band gap, though 0.3 above one edge of absorption."}, "notes": ["Coordinates of k are in the reciprocal axes of the conventional cell."], "values": {"band_gap_eV": 4.79, "gap_type": "direct", "valence_top_at": "zone-boundary point k = (0.5, 0.5, 0.5)", "conduction_bottom_at": "zone-boundary point k = (0.5, 0.5, 0.5)", "least_direct_gap_eV": 4.79, "band_gap_with_spin_orbit_eV": 4.79}, "structure": {"cell": {"a": 5.813, "b": 8.795, "c": 10.46, "alpha": 84.93, "beta": 82.47, "gamma": 80.16}, "sites": [["C", "2i", 0.0179, 0.0883, 0.1444], ["C", "2i", 0.0824, 0.5856, 0.7956], ["C", "2i", 0.0958, 0.7152, 0.5645], ["C", "2i", 0.1366, 0.1514, 0.2463], ["C", "2i", 0.1632, 0.3192, 0.206], ["C", "2i", 0.2051, 0.6444, 0.8983], ["C", "2i", 0.2223, 0.8159, 0.8717], ["C", "2i", 0.2227, 0.5977, 0.6598], ["C", "2i", 0.2359, 0.6936, 0.3268], ["C", "2i", 0.2634, 0.7445, 0.4452], ["C", "2i", 0.3945, 0.717, 0.2178], ["C", "2i", 0.3881, 0.1554, 0.6558], ["C", "2i", 0.4178, 0.207, 0.7739], ["C", "2i", 0.4538, 0.82, 0.4528], ["H", "2i", 0.0036, 0.967, 0.1713], ["H", "2i", 0.0461, 0.337, 0.4665], ["H", "2i", 0.0687, 0.4641, 0.8224], ["H", "2i", 0.0974, 0.069, 0.4361], ["H", "2i", 0.1035, 0.6263, 0.993], ["H", "2i", 0.0874, 0.6361, 0.32], ["H", "2i", 0.1328, 0.0905, 0.0524], ["H", "2i", 0.2632, 0.3643, 0.2716], ["H", "2i", 0.2622, 0.3254, 0.1095], ["H", "2i", 0.2611, 0.4856, 0.6172], ["H", "2i", 0.3011, 0.8576, 0.9487], ["H", "2i", 0.2436, 0.0939, 0.6488], ["H", "2i", 0.3097, 0.081, 0.2518], ["H", "2i", 0.3396, 0.8322, 0.7825], ["H", "2i", 0.2953, 0.187, 0.859], ["H", "2i", 0.38, 0.5755, 0.9024], ["H", "2i", 0.3936, 0.63, 0.6675], ["H", "2i", 0.3697, 0.6766, 0.1263], ["H", "2i", 0.4759, 0.8608, 0.5447], ["N", "2i", 0.0031, 0.8613, 0.6248]], "relaxed_in": "r²SCAN+rVV10", "starting_structure": "a measured one from the Crystallography Open Database"}, "ground_state": {"method": "r²SCAN+rVV10", "program": "dft", "energy_above_hull_meV_per_atom": 105, "band_gap_eV": 3.73, "magnetic_order": "none"}, "notes_on_the_results": {"notes": ["The conduction bands are as low at the zone-boundary point k = (0.5, 0, 0), to within 0.01 eV.", "Spin–orbit coupling doesn't change the gap in r²SCAN on this structure, and so is taken not to change HSE06's.", "The remaining notes are on the crystal's structure and ground state.", "Its volume ends 6% smaller than in the measured structure from which it began. The calculation leaves out thermal and zero-point expansion."]}, "run_times": {"this_property": ["HSE06 single point with band energies (68 atoms, 12 k-points, bands at 4 k-points): 25 s on 16 vCPUs (AMD EPYC).", "r²SCAN single point, 2 runs (68 atoms): 10 s (20 k-points) and 17 s (84 k-points) on 16 vCPUs.", "r²SCAN single point with band energies, 3 runs (68 atoms, 20 k-points): from 8 s (bands at 45 k-points) to 37 s (bands at 85 k-points) on 16 vCPUs, summing to 59 s.", "r²SCAN+SOC single point with band energies (68 atoms, 20 k-points, with a search for the band edges over many further k-points): 47 s on 16 vCPUs (Intel Xeon).", "Together these used 42 vCPU-minutes.", "Of these, the runs added for a study of the band edges with spin–orbit coupling (methods run: r²SCAN, r²SCAN+SOC) used 35 vCPU-minutes.", "A calculation may also rest on runs that weren't added for it."]}}